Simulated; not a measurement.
{"formula": "Sr2AcUO6", "space_group": "P2_1/c", "property": "effective masses", "method": {"name": "r²SCAN+U without spin–orbit coupling or phonons, as the bare bands' conductivity masses, averaged over each edge's carriers at 300 K", "program": "The DFT code and BoltzTraP2 26.3.1"}, "notes": ["A carrier's mass is the harmonic mean over directions.", "The distance to the next band is the least at one k-point, among the states within 0.1 eV of the edge.", "A density-of-states mass is that of one band with both spins which would hold as many carriers.", "The moments are held in their order, which a real crystal may have lost at 300 K. Another order, even of nearly the same energy, can halve or double a heavy mass.", "Values are capped at 50 mₑ. A heavier mass is only rough, and the interpolation's noise can make it far too light.", "These masses can depend strongly on the U, and with the same U two codes differed by a quarter in one of our tests. Real carriers in such a crystal may hop as small polarons, which are left out.", "In reality an actinide's 5f bands are much changed by spin–orbit coupling and by correlation, which are left out, so the figures for any edge that is made of them are only a rough guide.", "Coordinates of k are in the reciprocal axes of the conventional cell.", "The remaining notes are on the crystal's structure and ground state.", "The ground state's moments on uranium are the spins alone, without the orbital moments that spin–orbit coupling brings. The real moments on uranium, and their order, may be quite different, or they may vanish.", "In our tests on UO₂, CeO₂ and CeF₃, the gap in r²SCAN+U was about 1 to 3 eV too narrow (against the measured gaps in Chen and Kaltsoyannis, J. Phys. Chem. C 126, 11426, 2022; Lukens et al., Chemical Science, 2023; and Itoh et al., Journal of Luminescence, 2009).", "With spin–orbit coupling a gap in r²SCAN+U is usually too narrow, so it needn't be nearer the real one than the gap without.", "r²SCAN+U can choose the wrong magnetic order, or give one to a crystal that really has none."], "caution": "Some of these results are doubtful; see the notes after them.", "values": {"electron_mass_mₑ": 2.5, "electron_masses_by_direction_mₑ": {"at 16° from c": 2.1, "along b": 2.7, "at 16° from the normal to the bc plane": 3.0}, "electron_density_of_states_mass_mₑ": 3.1, "effective_density_of_conduction_states_at_300_K_per_cm3": 1.4e+20, "conduction_bottom_at": "zone-boundary point k = (0.5, 0, −1)", "distance_to_the_next_conduction_band_of_its_spin_eV": 0.0, "distance_to_the_conduction_bottom_of_the_other_spin_eV": 0.17, "hole_mass_mₑ": "over 50", "hole_masses_by_direction_mₑ": {"at 6° from the normal to the bc plane": "over 50", "at 6° from c": "over 50", "along b": "over 50"}, "hole_density_of_states_mass_mₑ": 27, "effective_density_of_valence_states_at_300_K_per_cm3": 3.5e+21, "valence_top_at": "Γ", "distance_to_the_next_valence_band_of_its_spin_eV": 0.0, "distance_to_the_valence_top_of_the_other_spin_eV": 1.25}, "structure": {"cell": {"a": 6.087, "b": 6.327, "c": 10.687, "beta": 124.75}, "sites": [["Sr", "4e", 0.2566, 0.048, 0.7434], ["Ac", "2a", 0, 0, 0], ["U", "2d", 0.5, 0, 0.5], ["O", "4e", 0.149, 0.0655, 0.2708], ["O", "4e", 0.264, 0.6764, 0.0537], ["O", "4e", 0.4018, 0.2183, 0.0773]], "relaxed_in": "r²SCAN+U (U = 1 eV on uranium)", "starting_structure": "a calculated one from the Alexandria database"}, "ground_state": {"method": "r²SCAN+U", "program": "dft", "energy_above_hull_meV_per_atom": 21, "magnetic_order": "ferromagnetic", "kind_of_order_is_decided_in_this_method": false}, "notes_on_the_results": {"notes": ["The valence band comes within 0.02 eV of its top at the zone-boundary point k = (0.5, 0, −1) too.", "Holes, whose edge lies at Γ: 210 mₑ at 6° from the normal to the bc plane, 650 at 6° from c and 660 along b, with a harmonic mean of 380. Their band comes within 0.02 eV of that edge at the zone-boundary point k = (0.5, 0, −1), where the gap counts as direct. Their density-of-states mass, that of one band with both spins which would hold as many carriers as all their valleys do, is 27.0 mₑ. At the edge's own wavevector, the next band of its spin lies 0.01 eV lower. Among the states within 0.1 eV of the edge, that vertical distance falls to zero. The other spin's edge lies about 1.25 eV lower.", "HSE06 puts the conduction bottom at zone-boundary point k = (0, 0.5, 0.5), so the electrons' masses may differ from these.", "HSE06 puts the valence top at zone-boundary point k = (0, 0.5, 0.5), so the holes' masses may differ from these.", "The remaining notes are on the crystal's structure and ground state.", "The magnetic order is undecided, since the lowest states are too close to rank with confidence.", "The gap depends on the order: in r²SCAN+U and on the same k-points, another state, with opposed spins and no net moment, has a gap that is 0.11 eV wider."], "on_the_method": {"known_error": "We have no test on magnets or on bands as narrow as its holes', whose masses depend strongly on the functional and the U, and whose real carriers often hop as small polarons."}}, "run_times": {"this_property": ["r²SCAN+U single point with band energies, 5 runs (20 atoms, 108 k-points, spin-polarised): from 90 s (bands at 48 k-points) to 6.8 min (bands at 320 k-points) on 16 vCPUs (Intel Xeon), summing to 20 min.", "BoltzTraP2, band interpolation and Boltzmann transport (20 atoms, 20 bands, 560 irreducible k-points): 7 s on 4 vCPUs (Intel Xeon).", "Together these used 5.4 vCPU-hours."]}}